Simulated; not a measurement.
{"formula": "Mg6AuGa2", "space_group": "P-62m", "property": "orbital make-up of the electronic states", "method": {"name": "r²SCAN, with Löwdin's projections of the states", "program": "our DFT code", "known_error": "In our tests on 61 crystals, our DFT code and VASP agreed within 0.05 eV on a centre and 1 point on a share nine times in ten, but another choice of orbitals often changes a share by 10 to 60% of itself, and typically moves a centre by 0.1 eV, or by 0.3 for an early metal's d and 0.7 for a metal's p."}, "notes": ["Our DFT code projects the states on free atoms' orbitals, made orthogonal by Löwdin's method, and our own script averages over energy, so counts and shares are approximate.", "A shell's centre is the mean energy of the middle 80% of its filled states, over all its element's atoms, and its marks are the means around their 10% and 90% points. Its count includes its share of the bonds, so a formally empty shell has one too.", "Energies are from the Fermi level, and states are counted down to −12 eV, or −17 for Ga 4s and Ga 4p. A shell may have gaps between its marks, so its centre is a mean and needn't be a level. Weight in a distant band can pull a mark far out, and the centre too.", "Densities of states are of both spins, and are converged to about 5%, except beside narrow peaks and in dips. Those at the Fermi level are averaged over about 0.1 eV, so beside a steep edge they take in its tail.", "These states are calculated without spin–orbit coupling, which would split Au 5d."], "caution": "Some of these results are doubtful; see the notes after them.", "structure": {"cell": {"a": 7.761, "c": 3.374}, "sites": [["Mg", "3f", 0.3802, 0, 0], ["Mg", "3g", 0.7255, 0, 0.5], ["Au", "1a", 0, 0, 0], ["Ga", "2d", "1/3", "2/3", 0.5]], "relaxed_in": "r²SCAN", "starting_structure": "a calculated one from the Alexandria database"}, "values": {"filled_shells": {"Au 5d": {"electrons_per_atom": 9.8, "centre_eV": -5.42, "lower_mark_eV": -5.8, "upper_mark_eV": -4.6}, "Ga 4s": {"electrons_per_atom": 1.7, "centre_eV": -6.17, "lower_mark_eV": -8.4, "upper_mark_eV": -2.1}, "Ga 4p": {"electrons_per_atom": 3.4, "centre_eV": -2.5, "lower_mark_eV": -5.6, "upper_mark_eV": -0.5}}, "states_at_the_fermi_level_per_eV_per_atom": 0.35, "mean_states_per_eV_per_atom_in_ranges_from_the_fermi_level": {"−1.5 to 0 eV": 0.34, "−0.3 to 0 eV": 0.3, "0 to 0.3 eV": 0.38, "0 to 1.5 eV": 0.31}, "shares_at_the_fermi_level_percent": {"Ga 4p": 49, "Ga 4s": 3, "Au 5d": 1, "the rest": 48}, "states_at_the_fermi_level_per_eV_per_atom_of_its_element": {"Au 5d": 0.029, "Ga 4s": 0.043, "Ga 4p": 0.77}}, "ground_state": {"method": "r²SCAN", "program": "our DFT code", "energy_above_hull_meV_per_atom": 5, "magnetic_order": "none"}, "notes_on_the_results": {"notes": ["Within 1.5 eV of the Fermi level the density of states, per eV and atom and averaged over about 0.1 eV, is highest (0.45) at −1.30 eV. Within 1.5 eV of the Fermi level it is lowest (0.23) at +0.80 eV.", "The rest of the states lies in shells that aren't named, such as most elements' outer s, or in no orbital, as between the atoms. At the Fermi level it is so large that the named shells are a poor description. Most metals' empty p shells aren't projected on, so their neighbours' counts and shares take in part of that weight."]}, "run_times": {"this_property": ["Our DFT code, r²SCAN single point with density of states (9 atoms, 396 k-points, 1,900-point k-mesh for the density of states): 17 s on 16 vCPUs (AMD EPYC)."]}}